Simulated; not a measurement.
{"formula": "CsYBe2F8", "space_group": "R32", "property": "effective masses", "method": {"name": "r²SCAN without spin–orbit coupling or phonons, as the bare bands' conductivity masses, averaged over each edge's carriers at 300 K", "program": "The DFT code and BoltzTraP2 26.3.1", "known_error": "We have no test on bands as narrow as its holes', whose masses depend strongly on the functional, and whose real carriers often hop as small polarons, while in our tests the electrons' masses of 12 semiconductors were 8% off HSE06's."}, "notes": ["A carrier's mass is the harmonic mean over directions.", "The distance to the next band is the least at one k-point, among the states within 0.1 eV of the edge.", "Coordinates of k are in the reciprocal axes of the conventional cell.", "The remaining notes are on the crystal's structure and ground state.", "The gap of a halide in r²SCAN is typically 25 to 35% too narrow, by our tests."], "structure": {"cell": {"a": 5.002, "c": 26.777}, "sites": [["Cs", "3a", 0, 0, 0], ["Y", "3b", 0, 0, 0.5], ["Be", "6c", 0, 0, 0.2405], ["F", "6c", 0, 0, 0.2958], ["F", "18f", 0.032, 0.3887, 0.8843]], "relaxed_in": "r²SCAN", "starting_structure": "a calculated one from the Alexandria database"}, "values": {"electron_mass_mₑ": 0.73, "electron_masses_by_direction_mₑ": {"in the ab plane": 0.74, "along c": 0.71}, "electron_density_of_states_mass_mₑ": 0.71, "effective_density_of_conduction_states_at_300_K_per_cm3": 1.5e+19, "conduction_bottom_at": "Γ", "distance_to_the_next_conduction_band_eV": 0.92, "hole_mass_mₑ": 21, "hole_masses_by_direction_mₑ": {"in the ab plane": 30, "along c": 14}, "hole_density_of_states_mass_mₑ": 29, "effective_density_of_valence_states_at_300_K_per_cm3": 3.9e+21, "valence_top_at": "near k = (0.23, 0.23, 0)", "distance_to_the_next_valence_band_eV": 0.0}, "ground_state": {"method": "r²SCAN", "program": "dft", "energy_above_hull_meV_per_atom": 55, "magnetic_order": "none"}, "run_times": {"this_property": ["r²SCAN single point with band energies, 3 runs (12 atoms, 49 k-points): from 8 s (bands at 1 k-point) to 16 s (bands at 44 k-points) on 4 vCPUs (Intel Xeon), summing to 38 s.", "r²SCAN single point with band energies, 3 runs (12 atoms, 49 k-points): from 10 s (bands at 208 k-points) to 26 s (bands at 320 k-points) on 16 vCPUs, summing to 56 s.", "BoltzTraP2, band interpolation and Boltzmann transport (12 atoms, 5 bands, 251 irreducible k-points): 5 s on 4 vCPUs (Intel Xeon).", "Together these used 18 vCPU-minutes."]}}